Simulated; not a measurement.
{"material": "amorphous SiO₂/largely crystalline HfO₂ with an oxide layer of 75% Be and 25% Ta", "family": "dipole layers between amorphous silica and largely crystalline hafnia", "design": {"dopant": "Be", "codopant": "Ta", "share": 25}, "added_cations_1e14_per_cm2": {"Be": 5.44, "Ta": 1.81}, "method": "Learned potentials made this structure. NEP89 quenched the two films, and PET-MAD relaxed them, and then, with every mass set to 25 u, melted the middle of the stack at 5000 K, held it at 3200 K for 4.5 ps, cooled it to 1400 K in 9 ps and then to 100 K, and relaxed it. r²SCAN at 500 eV (PAW, Γ point, dipole correction) then relaxed it for up to 12 steps, towards 0.12 eV/Å. Atoms tagged 0 stayed where the potentials put them, and those tagged 2 moved as one body. The undoped stacks' and crystalline oxides' values were calculated beforehand in the DFT code, with the same PAW files. A threshold shift is the vacuum step of a blank, which is the same stack with a layer of HfO₂, less this stack's.", "check_against_measurements": "This method missed its check: for six elements, differences between mean shifts were 0.32 V off, where 0.25 was allowed and predicting no change gives 0.44. That supports a large change's direction, and not its size. The other quantities are unchecked. No measured shift was compared for Be.", "limits": "There is no silicon channel, gate metal or fixed charge, and the layer was put at the interface by hand. The potentials have no explicit long-range electrostatics. PET-MAD's energies favour large dipoles more than r²SCAN's do, so it probably exaggerates differences between layers. The slab's free faces can set its gap. The melt's height is fixed by an assumed volume for each oxide, which the added thickness mostly repeats.", "note": "This is one small glass. Its step scatters from glass to glass by 0.6 to 1.2 V, depending on the layer, so only the mean of many is a prediction. A state's shares are as the DFT code divides it among the atoms, and another division would give other shares.", "zero_of_the_shifts": "The blank only adds HfO₂ to HfO₂, which should shift nothing, yet its vacuum step lies 0.26 ± 0.05 V from that of the stack with no layer, for an unknown cause. So the zero of these shifts is unsure by about that much, and those from the blank were mostly more negative than the measured ones.", "threshold_shift_of_all_cells_V": {"mean": 0.172, "standard_error": 0.075, "cells": 128, "mean_from_the_stack_with_no_layer": 0.437}, "r2SCAN": {"vacuum_step_hafnia_less_silica_eV": -1.807, "slab_gap_eV": 3.907, "highest_filled_state_shares": {"O": 0.95, "Si": 0.0, "Hf": 0.04, "Be": 0.01, "Ta": 0.0}, "lowest_empty_state_shares": {"O": 0.35, "Si": 0.0, "Hf": 0.17, "Be": 0.01, "Ta": 0.47}, "threshold_shift_V": 0.162, "largest_force_left_eV_per_angstrom": 0.049, "dopants": {"Be": {"effective_coordination_number": 3.05, "oxygen_bond_angstrom": 1.582, "share_of_its_oxygens_on_Si": 0.33, "share_of_its_oxygens_on_Hf": 0.72}, "Ta": {"effective_coordination_number": 5.34, "oxygen_bond_angstrom": 1.966, "share_of_its_oxygens_on_Si": 0.27, "share_of_its_oxygens_on_Hf": 0.64}}, "Si_O_Si_bridges": 42, "oxygens_on_one_Si": 12, "O_O_bonds": 0}, "structure_from_the_learned_potentials": {"cell_angstrom": [10.5, 10.5, 28.0], "elements": "O Si Si O O Si Si O O Si O O Si O O O O O Si O O O O O O O O O Si O O Si O O O Si Si O O O Si O O O Si O O Si O O Si Si Si O Si O O O O Si O O Si Si Si O Si Si O O O O O O Hf O Hf Hf O O O O Hf Hf O Hf O O O O O O Hf Hf O O Hf Hf O O Hf O O Hf Hf O O O O Hf Hf O O Hf O O Hf O O O O O Hf O O Hf O Hf O Hf O O O O Hf O O O Hf O O O O Hf Be Ta Ta Be O Be O O O Be O O O O Be O Be O O", "tags": "0111010000010110100011110101010100000000111101111010001110010101110110011122112221212211122212112211221222211112112111221212121112222212112211211111111111111111111", "positions_angstrom": [[0.079, 10.281, 7.599], [4.826, 4.244, 14.032], [7.095, 6.492, 9.877], [1.211, 3.692, 9.735], [1.404, 2.57, 7.395], [7.038, 3.468, 9.067], [5.028, 10.358, 6.963], [2.867, 2.865, 5.285], [10.083, 4.404, 7.618], [9.795, 4.608, 6.007], [2.537, 8.238, 8.367], [8.428, 2.995, 9.822], [1.362, 2.436, 5.773], [9.02, 9.236, 11.766], [5.306, 1.269, 11.975], [9.0, 10.304, 5.44], [8.558, 6.962, 10.435], [5.268, 10.115, 8.542], [1.043, 3.939, 8.195], [8.203, 4.44, 5.656], [8.575, 9.249, 9.168], [6.536, 7.7, 8.924], [0.31, 2.431, 11.619], [0.342, 8.59, 10.072], [4.459, 1.349, 6.659], [8.41, 1.754, 12.108], [0.972, 0.906, 5.383], [4.345, 8.165, 10.114], [0.024, 10.211, 5.961], [1.708, 4.537, 12.177], [4.045, 9.175, 6.43], [4.866, 2.675, 11.354], [6.815, 3.069, 7.439], [0.403, 8.743, 5.44], [2.076, 5.134, 7.8], [9.358, 0.05, 8.651], [3.682, 5.298, 8.022], [0.218, 3.483, 5.246], [10.279, 6.094, 5.557], [7.656, 1.917, 5.32], [4.412, 6.664, 10.702], [8.607, 4.941, 16.211], [5.969, 6.368, 11.087], [3.191, 2.627, 11.119], [0.621, 7.326, 6.18], [3.983, 5.496, 9.628], [5.132, 3.812, 12.487], [5.676, 8.93, 9.572], [6.403, 9.462, 10.938], [2.228, 7.192, 5.969], [9.648, 9.082, 13.242], [4.264, 2.882, 6.131], [7.805, 0.562, 6.185], [8.265, 0.832, 7.73], [9.336, 2.075, 10.878], [5.737, 2.99, 9.984], [7.125, 5.103, 9.073], [6.435, 10.212, 6.18], [4.238, 3.925, 7.388], [1.747, 4.481, 13.917], [4.31, 6.599, 7.268], [1.391, 6.375, 10.059], [3.308, 7.849, 6.978], [1.664, 3.173, 11.167], [1.175, 7.614, 9.06], [9.875, 0.903, 9.89], [7.058, 3.302, 5.868], [9.25, 8.443, 10.391], [3.243, 6.715, 11.889], [5.545, 3.432, 5.251], [0.199, 7.421, 7.764], [5.838, 3.489, 15.112], [9.398, 7.479, 19.073], [5.846, 8.508, 14.008], [4.266, 3.771, 21.228], [0.384, 3.774, 22.702], [8.31, 6.731, 17.39], [10.227, 3.636, 16.362], [5.681, 5.526, 20.745], [3.151, 5.52, 20.94], [2.826, 0.269, 22.75], [7.123, 0.246, 13.774], [6.929, 2.02, 22.328], [2.464, 5.384, 18.638], [8.403, 5.521, 20.94], [6.93, 9.019, 22.328], [8.423, 2.444, 16.103], [4.247, 4.394, 18.998], [5.84, 5.504, 16.685], [8.075, 7.269, 22.752], [5.634, 3.774, 22.7], [5.678, 2.023, 20.743], [0.636, 0.193, 15.453], [1.68, 9.018, 22.33], [9.565, 10.202, 16.765], [4.167, 9.019, 16.74], [1.68, 5.52, 22.331], [4.267, 7.271, 21.229], [8.696, 8.215, 14.133], [1.462, 9.06, 16.454], [1.68, 2.02, 22.328], [0.384, 0.273, 22.702], [0.584, 3.558, 14.531], [9.517, 3.771, 21.228], [9.516, 7.272, 21.228], [0.384, 7.275, 22.704], [0.429, 2.024, 20.745], [9.7, 2.716, 18.292], [9.778, 0.26, 19.155], [0.136, 8.887, 18.293], [5.67, 5.8, 18.698], [3.152, 9.02, 20.94], [0.896, 5.132, 17.1], [1.48, 6.89, 16.149], [8.076, 0.269, 22.751], [7.031, 10.442, 18.786], [5.047, 7.145, 15.626], [0.912, 1.81, 16.581], [2.825, 7.267, 22.753], [3.152, 2.022, 20.939], [7.048, 7.673, 16.054], [8.402, 9.021, 20.94], [2.615, 8.433, 13.126], [2.826, 3.77, 22.754], [1.727, 7.548, 18.481], [9.516, 0.271, 21.227], [1.849, 3.507, 18.889], [0.996, 1.784, 18.735], [3.285, 6.155, 16.88], [4.265, 0.271, 21.227], [5.634, 0.275, 22.701], [0.431, 5.525, 20.746], [8.402, 2.022, 20.938], [5.633, 7.274, 22.704], [3.358, 9.09, 18.526], [0.43, 9.024, 20.744], [4.47, 0.229, 19.123], [10.049, 7.469, 16.69], [6.931, 5.52, 22.33], [5.681, 9.024, 20.745], [4.19, 7.246, 19.175], [6.81, 7.564, 18.7], [8.076, 3.77, 22.753], [8.448, 1.068, 17.788], [5.844, 1.042, 18.869], [6.994, 3.744, 16.653], [5.801, 10.036, 12.644], [8.413, 0.912, 13.332], [1.446, 6.006, 14.327], [1.994, 5.897, 11.313], [9.795, 0.144, 13.869], [1.78, 10.367, 18.658], [6.535, 2.233, 17.827], [7.301, 8.329, 14.668], [5.012, 5.831, 14.173], [3.942, 9.633, 12.466], [7.437, 4.829, 18.365], [3.131, 7.828, 14.906], [6.737, 8.987, 19.378], [3.225, 3.905, 14.269], [2.97, 9.278, 15.695], [0.662, 8.537, 13.12], [2.384, 10.229, 14.554]]}, "structure_after_r2SCAN": {"cell_angstrom": [10.5, 10.5, 28.0], "elements": "O Si Si O O Si Si O O Si O O Si O O O O O Si O O O O O O O O O Si O O Si O O O Si Si O O O Si O O O Si O O Si O O Si Si Si O Si O O O O Si O O Si Si Si O Si Si O O O O O O Hf O Hf Hf O O O O Hf Hf O Hf O O O O O O Hf Hf O O Hf Hf O O Hf O O Hf Hf O O O O Hf Hf O O Hf O O Hf O O O O O Hf O O Hf O Hf O Hf O O O O Hf O O O Hf O O O O Hf Be Ta Ta Be O Be O O O Be O O O O Be O Be O O", "tags": "0111010000010110100011110101010100000000111101111010001110010101110110011122112221212211122212112211221222211112112111221212121112222212112211211111111111111111111", "positions_angstrom": [[0.079, 10.281, 7.599], [4.794, 4.234, 13.942], [7.106, 6.484, 9.856], [1.176, 3.69, 9.731], [1.404, 2.57, 7.395], [7.038, 3.464, 9.057], [5.028, 10.358, 6.963], [2.867, 2.865, 5.285], [10.083, 4.404, 7.618], [9.795, 4.608, 6.007], [2.537, 8.238, 8.367], [8.419, 2.993, 9.824], [1.362, 2.436, 5.773], [9.003, 9.239, 11.698], [5.321, 1.29, 11.94], [9.0, 10.304, 5.44], [8.578, 6.942, 10.397], [5.268, 10.115, 8.542], [1.043, 3.939, 8.195], [8.203, 4.44, 5.656], [8.597, 9.219, 9.116], [6.551, 7.691, 8.899], [0.309, 2.395, 11.606], [0.362, 8.592, 10.065], [4.459, 1.349, 6.659], [8.387, 1.793, 12.128], [0.972, 0.906, 5.383], [4.359, 8.14, 10.078], [0.024, 10.211, 5.961], [1.738, 4.498, 12.124], [4.045, 9.175, 6.43], [4.836, 2.666, 11.283], [6.815, 3.069, 7.439], [0.403, 8.743, 5.44], [2.076, 5.134, 7.8], [9.358, 0.05, 8.651], [3.682, 5.298, 8.022], [0.218, 3.483, 5.246], [10.279, 6.094, 5.557], [7.656, 1.917, 5.32], [4.425, 6.651, 10.692], [8.6, 4.914, 16.088], [5.986, 6.369, 11.07], [3.172, 2.562, 11.044], [0.621, 7.326, 6.18], [3.991, 5.477, 9.625], [5.062, 3.83, 12.388], [5.683, 8.913, 9.545], [6.418, 9.466, 10.896], [2.228, 7.192, 5.969], [9.596, 9.049, 13.18], [4.264, 2.882, 6.131], [7.805, 0.562, 6.185], [8.265, 0.832, 7.73], [9.314, 2.072, 10.887], [5.719, 2.974, 9.931], [7.128, 5.094, 9.058], [6.435, 10.212, 6.18], [4.238, 3.925, 7.388], [1.738, 4.428, 13.85], [4.31, 6.599, 7.268], [1.389, 6.368, 10.049], [3.308, 7.849, 6.978], [1.656, 3.13, 11.132], [1.18, 7.607, 9.052], [9.84, 0.885, 9.911], [7.058, 3.302, 5.868], [9.262, 8.423, 10.346], [3.242, 6.716, 11.858], [5.545, 3.432, 5.251], [0.199, 7.421, 7.764], [5.827, 3.469, 14.984], [9.397, 7.465, 18.93], [5.782, 8.491, 13.921], [4.282, 3.75, 21.083], [0.4, 3.753, 22.558], [8.295, 6.718, 17.236], [10.228, 3.625, 16.264], [5.698, 5.505, 20.6], [3.168, 5.5, 20.795], [2.842, 0.249, 22.606], [7.104, 0.19, 13.748], [6.946, 2.0, 22.184], [2.472, 5.353, 18.498], [8.419, 5.501, 20.796], [6.947, 8.999, 22.184], [8.438, 2.415, 15.978], [4.255, 4.372, 18.856], [5.859, 5.497, 16.553], [8.091, 7.249, 22.607], [5.651, 3.753, 22.555], [5.695, 2.003, 20.598], [0.627, 0.19, 15.325], [1.697, 8.998, 22.185], [9.565, 10.188, 16.627], [4.129, 9.002, 16.59], [1.697, 5.499, 22.186], [4.284, 7.251, 21.085], [8.623, 8.168, 14.028], [1.443, 9.054, 16.308], [1.697, 2.0, 22.184], [0.401, 0.253, 22.557], [0.58, 3.481, 14.434], [9.534, 3.75, 21.084], [9.533, 7.252, 21.084], [0.4, 7.255, 22.56], [0.446, 2.004, 20.6], [9.717, 2.703, 18.17], [9.785, 0.25, 19.013], [0.129, 8.868, 18.157], [5.678, 5.774, 18.563], [3.169, 8.999, 20.796], [0.888, 5.122, 16.988], [1.465, 6.881, 16.025], [8.092, 0.249, 22.606], [7.041, 10.399, 18.632], [5.01, 7.14, 15.504], [0.916, 1.78, 16.471], [2.842, 7.247, 22.608], [3.168, 2.002, 20.794], [7.008, 7.692, 15.957], [8.418, 9.001, 20.795], [2.57, 8.503, 13.014], [2.843, 3.75, 22.609], [1.72, 7.53, 18.326], [9.532, 0.251, 21.082], [1.865, 3.477, 18.75], [1.015, 1.755, 18.601], [3.284, 6.131, 16.737], [4.282, 0.251, 21.083], [5.65, 0.255, 22.556], [0.448, 5.505, 20.601], [8.419, 2.002, 20.794], [5.65, 7.254, 22.559], [3.358, 9.065, 18.386], [0.447, 9.004, 20.6], [4.484, 0.198, 18.963], [10.027, 7.452, 16.546], [6.947, 5.499, 22.185], [5.697, 9.004, 20.601], [4.189, 7.218, 19.028], [6.822, 7.531, 18.592], [8.093, 3.749, 22.608], [8.456, 1.045, 17.647], [5.851, 0.982, 18.656], [6.99, 3.717, 16.518], [5.776, 10.045, 12.576], [8.375, 0.897, 13.313], [1.399, 5.94, 14.246], [2.01, 5.884, 11.293], [9.75, 0.114, 13.792], [1.788, 10.336, 18.525], [6.519, 2.188, 17.669], [7.239, 8.336, 14.569], [4.974, 5.818, 14.067], [3.929, 9.655, 12.332], [7.414, 4.763, 18.233], [3.084, 7.809, 14.757], [6.737, 8.96, 19.242], [3.211, 3.863, 14.241], [2.927, 9.24, 15.554], [0.609, 8.495, 13.097], [2.368, 10.22, 14.405]]}, "run_times": ["melt and quench of 2 cells with the learned potential PET-MAD, 64 runs (163 atoms): 3,108 to 7,064 s each on 4 vCPUs (AMD EPYC).", "r²SCAN relaxation, 128 runs (163 atoms): 104 to 1,560 s each on 16 vCPUs (AMD EPYC, Intel Xeon).", "HSE06 single point, 4 runs (163 atoms): 369 to 661 s each on 16 vCPUs (AMD EPYC, Intel Xeon)."]}